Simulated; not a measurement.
{"formula": "TlPrMo2O8", "space_group": "P4/nnc", "property": "surface energy and band edges", "of": {"face": "(1 0 0)", "termination": "2 O, with 2 O at 0.47 Å and TlPrMo2 at 1.21 Å beneath it as cut"}, "method": {"name": "r²SCAN on a slab, with HSE06 for the band edges that are marked so", "program": "our DFT code", "known_error": "In our tests on ten faces, ionisation energies were on average 0.4 eV off in HSE06 and 0.8 in r²SCAN, and up to 1.1 and 1.7 too low (MgO), and seven faces' affinities 0.3 and 0.4 eV off on average, and up to 0.9 and 1.2; the surface energy is untested."}, "notes": ["The cut breaks 6.6 Pr–O (2.48 Å) and 6.6 Tl–O (3.02 Å) bonds per nm², for the two new faces together.", "The band edges leave out the 4f levels of Pr, which may really lie in the gap and set the ionisation energy or the affinity.", "The slab is bare and stoichiometric. A learned potential (PET-OMat) chose its cut and starting positions, from which r²SCAN relaxed it, with its middle held. A reconstruction may have been missed.", "The remaining notes are on the crystal's structure and ground state.", "Pr is calculated as trivalent, with its 4f electrons held in the core, so their moment and levels are left out. Its PAW file is pslibrary's, regenerated with an added f projector that was set by agreement with VASP.", "Pr's filled 4f level can really lie above the anions' bands, and narrow the gap greatly.", "The gap in r²SCAN is usually too narrow, unless a real 4f level lies inside it.", "The ground state's values with spin–orbit coupling are our DFT code's without it, plus the changes that VASP finds in r²SCAN, since our DFT code can't add it with our PAW files that hold 4f electrons in the core."], "values": {"surface_energy_J_per_m2": 0.43, "ionisation_energy_eV": 7.55, "electron_affinity_eV": 3.73, "ionisation_energy_hse06_eV": 8.06, "electron_affinity_hse06_eV": 3.43, "gap_at_face_eV": 3.82, "tensile_surface_stress_averaged_over_directions_N_per_m": 1.1, "outer_atoms_move_out_from_slab_middle_A": {"O": -0.01}}, "structure": {"origin_choice": 2, "cell": {"a": 6.312, "c": 9.633}, "sites": [["Tl", "2a", 0.25, 0.25, 0.25], ["Pr", "2b", 0.25, 0.25, 0.75], ["Mo", "4d", 0.25, 0.75, 0], ["O", "16k", 0.0585, 0.6329, 0.1102]], "relaxed_in": "r²SCAN", "starting_structure": "a calculated one from the Materials Project", "slab": {"atoms": 72, "thickness_A": 18.9, "surface_cell": {"a": 6.31, "b": 9.63, "gamma": 90.0}}}, "ground_state": {"method": "r²SCAN", "program": "our DFT code", "energy_above_hull_meV_per_atom": 0, "magnetic_order_without_4f_moments": "none"}, "notes_on_the_results": {"notes": ["The values leave out spin–orbit coupling, which takes the crystal's gap from 3.82 to 3.77 eV, and can move both band edges."]}, "run_times": {"this_property": ["The learned potential PET-OMat, first guess at the structure, which DFT may not use (24 atoms): 11 s on 4 vCPUs (AMD EPYC).", "The learned potential PET-OMat, screening and relaxations of candidate slabs, 4 runs (at most 128 atoms): from 4.6 min (1 face) to 17 min (13 faces) on 16 vCPUs (AMD EPYC), summing to 36 min.", "Our DFT code, r²SCAN relaxation in a fixed cell, 8 runs (cell with vacuum): from 19 s (72 atoms, 6 k-points, 5 steps) to 3.6 min (96 atoms, 4 k-points, 9 steps) on 16 vCPUs, summing to 15 min.", "Our DFT code, r²SCAN single point, 14 runs: from 11 s (48 atoms, 12 k-points, cell with vacuum) to 4.2 min (72 atoms, 45 k-points, cell with vacuum) on 16 vCPUs, summing to 16 min.", "Our DFT code, r²SCAN single point, 5 runs: from 12 s to 50 s (both of those: 24 atoms, 48 k-points) on 4 vCPUs, summing to 2.3 min.", "Our DFT code, r²SCAN single point with band energies, 4 runs (cell with vacuum): from 57 s (72 atoms, 12 k-points, bands at 17 k-points) to 4.6 min (144 atoms, 6 k-points, bands at 14 k-points) on 16 vCPUs, summing to 13 min.", "Our DFT code, r²SCAN single point with band energies, 2 runs (24 atoms, bands at 1 k-point): 11 s (18 k-points) and 14 s (32 k-points) on 4 vCPUs (Intel Xeon).", "Our DFT code, HSE06 single point with band energies (24 atoms, 18 k-points, bands at 3 k-points): 49 s on 16 vCPUs (AMD EPYC).", "Our DFT code, HSE06 single point (48 atoms, 4 k-points, cell with vacuum): 17 min on 16 vCPUs (Intel Xeon).", "Our DFT code, HSE06 single point, 3 runs (96 atoms, 2 k-points, cell with vacuum): 45 min to 1.7 h each on 32 vCPUs (Intel Xeon), summing to 3.9 h.", "Together these used 152 vCPU-hours.", "These runs were for 5 cuts of its faces together."]}}